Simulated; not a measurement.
{"property": "core-level binding energies and their shifts (XPS)", "surface": "Si(100)-(2×1), with one OH and one H on each dimer, and every OH on the same side of the row", "species": "BH3 (borane), adsorbed whole. Its B is bonded to 1 O of the surface.", "structure_from": "r²SCAN+rVV10 in our DFT code relaxed it, after a search with a learned potential. It's the lowest structure found in which the adsorbate stays whole, and its reactions, which may lead lower, weren't searched for. In that functional it lies at -1.17 eV from the clean slab and the free adsorbate.", "series": ["Core levels after adsorption of compounds of B on Si(100)-(2×1), with one OH and one H on each dimer, and every OH on the same side of the row, changing the ligands", "Core levels after adsorption of the compounds MH3 on Si(100)-(2×1), with one OH and one H on each dimer, and every OH on the same side of the row, changing the central atom M", "Core levels after adsorption of BH3 on Si(100), changing how the surface is ended"], "slab": "The slab was cut from the bulk crystal, with 7 atomic layers and an H-capped back. The lowest 2 layers and their H are held. The best arrangements from annealing with the learned potential PET-MAD-S were at most 0.01 eV lower in DFT. Here its cell has 56 Si, 27 H, 4 O and B in all, on 1.18 nm², which makes 0.85 of the added species per nm². The clean face is metastable, as a rearranged form of a slab of 84 atoms lies about 0.8 eV lower in r²SCAN+rVV10.", "definition": "A binding energy is the energy that takes one electron out of that atom's core shell, with the other electrons relaxed and the nuclei held, as in the main line of an X-ray photoelectron spectrum (XPS). It counts from the clean face's vacuum level, with the substrate's own lines held where they are on the clean face, as spectra are aligned in practice. A measured spectrum counts from the sample's Fermi level, and so lies several eV lower, so it's the distances between the lines here, the substrate's included, that compare with one. A shift is this line less the other, so that a positive one is a higher binding energy. Its initial-state part is the change in the depth of the shell's Kohn–Sham level without a hole, and its final-state part is the rest, which is negative where the hole is better screened. Satellites, multiplets and vibrations are left out.", "method": "Plane-wave PAW DFT in VASP 6.6.1, in r²SCAN, HSE06 and PBEsol, all on that one structure, with a cutoff of 450 eV, real-space projectors, Gaussian smearing of 0.05 eV, a shifted 2×2 mesh, and the Coulomb kernel cut off across the vacuum. The PAW files are Si_GW, H, O and B. Each energy is the difference of two self-consistent total energies, with and without the hole (ΔSCF). The hole is spherical and has no spin, and the rest of the core is frozen. The runs have no spin. The electron leaves the slab. Our own classical correction turns the thin slab, with a hole in every cell, into a thick solid with one hole. It treats the hole as a charge in a layered dielectric (after Komsa and Pasquarello, Phys. Rev. Lett. 110, 095505, 2013), whose permittivity is the slab's own answer to a field in r²SCAN. With a hole the bands' fillings are held, with few or no empty bands, so VASP's warnings of too few bands and of their order are expected. The energy is minimised until a step gains under 3 meV, or for at most 16 steps (twice, if those still gain over 30), in PBEsol from the ground state's orbitals, and then in each other functional from the last one's. That aims at the state which grows out of the ground state, though where the hole pulls an empty level down, electrons can drift into it. HSE06 took one point of that mesh, plus r²SCAN's change from there to the whole mesh. Charges are Bader's, from critic2, and count the hole's own. They're only a rough guide to a shift, since a hole makes its atom's basin swell, and the border between two atoms of one element moves easily. So a species' gain of Bader electrons overstates what the hole draws from the slab, most of all where its atom is bonded to the surface. A bond here is a distance within about 0.4 Å of the sum of two covalent radii.", "scale": "The calculation gives only differences, so each functional is made to match one measured line of each element, which no shift depends on: B 1s at 199.98 eV in BCl3 gas (as given by Beach, 1985); O 1s at 539.9 eV in H2O gas (as given by Ozaki et al., 2016); Si 2p3/2 at 107.1 eV in SiH4 gas (our estimate from the 107.3 eV that Ozaki et al., 2016 give for Si 2p, which we take for the doublet's centre).", "known_errors": "Our lab check was on bare and ended faces of Si, Ge, diamond and SiC, small organic molecules on Si and Ge, and bare III–V faces. r²SCAN missed 31 measured shifts between two lines of one element in one sample by 0.12 eV on average, or 25% of their mean size (HSE06 by 0.12 eV and PBEsol by 0.14 eV), and by 0.6 at most, and had the right sign in 24 of the 25 of 0.2 eV or more. It missed 6 distances between lines of unlike elements by 0.17 eV on average, or 0.06% (HSE06 by 0.16 eV and PBEsol by 0.24 eV), and by 0.3 at most. In a change of those from one species or surface to another it missed by 0.23 eV, or 25% of the changes' mean size. That met our own marks. It had no case like this one, with such a species on this sort of substrate, so these values' errors may be larger. On the molecules by which we chose the PAW files, r²SCAN's shifts differed on average from those of all-electron PySCF, whose whole core relaxes, by 0.10 eV for B (3%; 5 molecules; 0.12 eV in the final-state part alone), 0.03 eV for O (2%; 8 molecules; 0.05 eV in the final-state part alone) and 0.18 eV for Si (7%; 6 molecules; 0.11 eV in the final-state part alone). In tests on a few insulators and semiconductors, a line moved by 0.03 eV on average and 0.16 at most with the holes twice as far apart, at the same coverage (21 holes, in PBEsol); by 0.03 eV on average and 0.10 at most with a thicker slab (9 holes, in PBEsol); by 0.01 eV on average and 0.08 at most with a finer k-mesh (15 holes, in PBEsol); by 0.03 eV on average and 0.13 at most with a cutoff of 600 eV and exact projectors (9 holes, in r²SCAN). No shift of a surface species from a free molecule was checked against measurements, and such a one also has the error of the face's vacuum level. The lines are for this coverage, and include the field of the species in the other cells. In three PBEsol tests outside metals, a quarter of the coverage moved a line by 0.14 to 0.37 eV, or 14 to 27% of the species' change to the vacuum level. A line also depends on its structure: bonds 0.02 Å shorter moved one molecule's Hf 4f by 0.22 eV.", "substrate": {"about": "Its own lines are of a hole on one atom near the clean slab's middle, which is only 6 Å under its outermost atoms, moved by their initial-state shifts to the mean of that element's atoms there.", "binding_energy_eV": {"Si 2p3/2": {"r²SCAN": 103.57, "HSE06": 103.68, "PBEsol": 103.71}}, "standard_deviation_of_those_atoms'_levels_in_r²SCAN_eV": {"Si": 0.15}, "electronic_permittivity_in_the_slab's_middle_in_r²SCAN": 11.2, "change_of_the_vacuum_level_from_the_clean_face's_in_r²SCAN_eV": 0.55}, "lines": [{"line": "B 1s", "atom": "B1", "which_is": "B in BH3, bonded to 3 H, and to O of the surface", "atoms_like_it_with_itself": 1, "bond_lengths_ang": {"H": [1.2, 1.22, 1.22], "surface O": [1.62]}, "height_over_the_clean_face's_outermost_heavy_atom_ang": 1.0, "binding_energy_eV": {"r²SCAN": 193.47, "HSE06": 193.32, "PBEsol": 193.63}, "shifts": [{"from": "free BH3's B bonded to 3 H", "eV": {"r²SCAN": -4.37, "HSE06": -4.36, "PBEsol": -4.56}, "initial-state_part_in_r²SCAN_eV": -1.43, "final-state_part_in_r²SCAN_eV": -2.94}], "in_r²SCAN": {"bader_charge_without_and_with_the_hole_e": [1.88, 0.22], "species'_gain_of_bader_electrons_with_the_hole": 0.37, "correction_for_the_hole's_images_already_included_eV": 2.9}}, {"line": "O 1s", "atom": "O2", "which_is": "surface O bonded to H and Si, and to B of the species", "atoms_like_it_with_itself": 1, "bond_lengths_ang": {"H": [0.97], "Si": [1.73], "species B": [1.62]}, "height_over_the_clean_face's_outermost_heavy_atom_ang": 0.0, "binding_energy_eV": {"r²SCAN": 538.01, "HSE06": 537.99, "PBEsol": 537.99}, "in_r²SCAN": {"bader_charge_without_and_with_the_hole_e": [-1.5, -0.92], "correction_for_the_hole's_images_already_included_eV": 2.66}}], "agreement_of_the_functionals": {"shifts_whose_sign_they_agree_on": 1, "shifts_whose_sign_they_disagree_on": 0, "their_mean_span": "0.20 eV, or 5% of the shifts' mean size"}, "clean_face's_top_atoms'_binding_energies_in_r²SCAN_eV": ["O bonded to H and Si, 0.0 Å deep: 536.60"], "structure": {"about": "In Å, with z along the outward normal. The atoms with lines are numbered, and the rest of the species and the slab's nearest atoms follow.", "cell_ang": [[10.872, 0.0, 0.0], [0.0, 10.872, 0.0], [0.0, 0.0, 23.0]], "atoms": ["B1 0.00 0.00 0.00", "O2 0.58 1.06 -1.08", "H 0.60 0.20 1.02", "H -1.19 0.23 0.08", "H 0.24 -1.09 -0.50", "H 1.16 1.74 -0.72", "Si 0.96 0.48 -2.67", "H -1.94 -1.31 -0.51", "O -2.47 -1.93 -1.04", "H 3.00 -1.55 -1.17", "Si -1.85 -2.26 -2.54", "Si 2.64 -1.24 -2.58", "O 2.91 3.38 -1.07", "Si 1.85 2.27 -3.88", "H 0.26 -4.33 -1.16", "Si -0.91 -0.45 -3.75", "Si -0.11 -3.94 -2.55"]}, "run_times": ["the ground state of a slab in VASP, in PBEsol and then r²SCAN, with its answer to a field (88 atoms): 444 s on 16 vCPUs (Intel Xeon).", "the ground state of a slab in VASP, in PBEsol and then r²SCAN and then HSE06 (88 atoms): 607 s on 16 vCPUs (AMD EPYC).", "a core hole of a slab in VASP, in PBEsol and then r²SCAN, 2 runs (88 atoms): 240 to 261 s each on 16 vCPUs (AMD EPYC).", "a core hole of a slab in VASP, in PBEsol and then r²SCAN and then HSE06, 2 runs (88 atoms): 298 to 447 s each on 16 vCPUs (AMD EPYC, Intel Xeon)."]}